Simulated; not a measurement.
{"formula": "Ba7MnFe6F34", "space_group": "C2/m", "property": "dielectric response", "method": {"name": "r²SCAN+U (U = 1.7 eV on Mn and 2.5 eV on Fe) finite displacements for the vibrations and the Born charges, by forces and Berry phases, and HSE06 perturbation theory for the electronic permittivity, at 0 K, in its magnetic order", "program": "dft", "known_error": "In our tests of this method on magnetic insulators in which HSE06 gave a value, most of them with a U, the electronic permittivity was typically 5% from the measured one (12 crystals, whose mean errors reached 10%), and the static one typically 7% (15, many measured at room temperature, whose mean errors reached 21%)."}, "notes": ["Perturbation theory here doesn't take r²SCAN with spin, so the electronic permittivity is HSE06's, on the same structure.", "The indices and the reflectance, at normal incidence, hold well below the gap and above the vibrations, and the polarisability is by Clausius and Mossotti's relation. A single permittivity is a mean over directions, and the single index and the reflectance follow from the mean electronic permittivity. The principal indices are listed lowest first, and the birefringence is their spread.", "Tensors have x along a and y in the plane of a and b, and a Born tensor is that of the atom at its site's listed position, with a row for each direction of the field. An element's sites are numbered in the structure's order.", "The listed frequencies are harmonic, at Γ and transverse, with each degenerate set given once. Stability away from Γ wasn't calculated.", "The remaining notes are on the crystal's structure and ground state.", "In our tests on five chlorides and bromides, the gap in r²SCAN with a U was up to 1.5 eV too narrow. We have tested no fluoride, whose gap may be several eV too narrow.", "r²SCAN+U can choose the wrong magnetic order, or give one to a crystal that really has none."], "caution": "The crystal's structure or ground state is in some doubt; see the notes after the results.", "structure": {"cell": {"a": 17.111, "b": 11.378, "c": 7.706, "beta": 102.04}, "sites": [["Ba", "2a", 0, 0, 0], ["Ba", "4i", 0.2636, 0, 0.131], ["Ba", "8j", 0.1415, 0.2991, 0.2956], ["Mn", "2d", 0, 0.5, 0.5], ["Fe", "4i", 0.1744, 0, 0.541], ["Fe", "8j", 0.1098, 0.2424, 0.7987], ["F", "4i", 0.1135, 0, 0.3019], ["F", "4i", 0.2521, 0, 0.7634], ["F", "4i", 0.4317, 0, 0.6865], ["F", "8j", 0.0005, 0.2056, 0.7969], ["F", "8j", 0.0846, 0.362, 0.611], ["F", "8j", 0.1086, 0.1233, 0.6105], ["F", "8j", 0.1201, 0.3689, 0.9659], ["F", "8j", 0.1338, 0.1303, 0.9956], ["F", "8j", 0.2215, 0.2603, 0.8042], ["F", "8j", 0.2392, 0.1181, 0.4558]], "relaxed_in": "r²SCAN+U (U = 1.7 eV on Mn and 2.5 eV on Fe)", "starting_structure": "a calculated one from the Materials Project"}, "values": {"static_permittivity": 11.2, "electronic_permittivity": 2.37, "ionic_permittivity": 8.82, "refractive_index": 1.54, "principal_refractive_indices": [1.536, 1.538, 1.545], "birefringence": 0.009, "reflectance_below_the_gap": 0.045, "electronic_polarisability_Å3_per_formula_unit": 54.9, "static_permittivity_tensor": [[8.3, 0, -0.96], [0, 14.5, 0], [-0.96, 0, 10.8]], "electronic_permittivity_tensor": [[2.36, 0, 0], [0, 2.39, 0], [0, 0, 2.36]], "born_charges_e": [{"site": "Ba1", "mean": 2.77, "tensor": [[2.86, 0, 0.16], [0, 2.89, 0], [0.18, 0, 2.55]]}, {"site": "Ba2", "mean": 2.67, "tensor": [[2.52, 0, -0.03], [0, 2.92, 0], [0.01, 0, 2.57]]}, {"site": "Ba3", "mean": 2.69, "tensor": [[2.85, 0.02, 0.03], [-0.07, 2.53, 0.1], [0.01, 0.08, 2.69]]}, {"site": "Mn", "mean": 2.37, "tensor": [[2.68, 0, -0.14], [0, 2.38, 0], [0.05, 0, 2.06]]}, {"site": "Fe1", "mean": 3.35, "tensor": [[3.05, 0, -0.01], [0, 3.59, 0], [-0.15, 0, 3.42]]}, {"site": "Fe2", "mean": 3.37, "tensor": [[3.41, 0.1, -0.05], [0.16, 3.31, -0.05], [-0.05, -0.04, 3.38]]}, {"site": "F1", "mean": -1.25, "tensor": [[-1.0, 0, -0.44], [0, -0.88, 0], [-0.39, 0, -1.86]]}, {"site": "F2", "mean": -1.18, "tensor": [[-0.99, 0, -0.23], [0, -0.94, 0], [-0.3, 0, -1.61]]}, {"site": "F3", "mean": -1.23, "tensor": [[-1.3, 0, 0.3], [0, -1.48, 0], [0.31, 0, -0.93]]}, {"site": "F4", "mean": -1.25, "tensor": [[-2.02, -0.08, -0.08], [-0.08, -0.94, 0.18], [-0.07, 0.2, -0.78]]}, {"site": "F5", "mean": -1.2, "tensor": [[-0.93, 0.25, -0.11], [0.19, -1.32, 0.49], [-0.08, 0.45, -1.34]]}, {"site": "F6", "mean": -1.2, "tensor": [[-0.93, 0.47, 0.31], [0.49, -1.56, -0.57], [0.32, -0.5, -1.11]]}, {"site": "F7", "mean": -1.18, "tensor": [[-0.82, -0.19, 0.1], [-0.21, -1.21, -0.23], [0.08, -0.28, -1.52]]}, {"site": "F8", "mean": -1.28, "tensor": [[-1.1, 0, -0.11], [0.05, -1.36, 0.45], [-0.1, 0.44, -1.37]]}, {"site": "F9", "mean": -1.2, "tensor": [[-1.79, -0.07, 0.07], [-0.07, -1.03, -0.06], [0.05, -0.09, -0.77]]}, {"site": "F10", "mean": -1.21, "tensor": [[-1.18, -0.33, 0.03], [-0.31, -1.34, 0.11], [0.03, 0.11, -1.12]]}], "infrared_active_frequencies_cm-1": [27, 60, 65, 66, 67, 72, 74, 84, 90, 95, 97, 104, 105, 107, 110, 113, 125, 126, 130, 135, 135, 140, 142, 151, 153, 162, 162, 168, 169, 172, 173, 179, 181, 192, 193, 201, 209, 217, 230, 238, 249, 257, 260, 263, 268, 272, 279, 287, 289, 295, 305, 308, 317, 327, 329, 375, 377, 404, 409, 410, 434, 443, 444, 458, 470, 478, 482, 507, 510, 538, 549, 562], "permittivity_that_each_adds": [1.86, 0.02, 0.27, 0.92, 0.05, 0.35, 0.0, 0.05, 0.06, 0.23, 0.52, 0.15, 0.08, 0.02, 0.66, 0.01, 0.0, 0.37, 0.01, 0.01, 0.01, 0.0, 0.12, 0.22, 0.11, 0.04, 0.1, 0.09, 0.0, 0.01, 0.19, 0.01, 0.05, 0.17, 0.01, 0.04, 0.07, 0.09, 0.44, 0.0, 0.13, 0.01, 0.1, 0.07, 0.0, 0.03, 0.04, 0.01, 0.0, 0.04, 0.04, 0.03, 0.01, 0.01, 0.03, 0.01, 0.01, 0.01, 0.05, 0.0, 0.08, 0.0, 0.2, 0.05, 0.14, 0.15, 0.08, 0.04, 0.01, 0.0, 0.01, 0.01], "other_optical_frequencies_cm-1": [33, 50, 52, 59, 63, 69, 74, 80, 86, 89, 96, 100, 106, 109, 121, 122, 127, 128, 135, 142, 147, 150, 152, 155, 161, 171, 173, 175, 175, 180, 182, 187, 191, 208, 224, 229, 234, 250, 250, 259, 270, 273, 275, 278, 284, 294, 296, 304, 311, 317, 322, 326, 345, 373, 389, 398, 406, 429, 440, 454, 467, 469, 483, 494, 523, 525, 547, 548, 560], "highest_polar_longitudinal_frequency_cm-1": 584}, "ground_state": {"method": "r²SCAN+U", "program": "dft", "energy_above_hull_meV_per_atom": 0, "magnetic_order": "ferrimagnetic", "kind_of_order_is_decided_in_this_method": false}, "notes_on_the_results": {"notes": ["Of the 8.82 that the ions add to the mean permittivity, 1.86 comes from the vibration at 27 cm⁻¹ (kinetic energy 52% F and 42% Ba) and 0.92 from that at 66 cm⁻¹ (64% Ba and 31% F). The polar vibrations' mean frequency, weighted by what each adds and taken over inverse squares, is 53 cm⁻¹.", "The lowest optical vibration's kinetic energy is 52% F and 42% Ba, and the highest one's 96% F.", "The structure's symmetry forbids piezoelectricity.", "For comparison, the crystal was relaxed again and calculated wholly in PBEsol, with a U of 3.5 eV on Fe and 3.9 eV on Mn. Its volume there is 1.1% smaller. Its gap on the k-mesh is then 1.79 eV. That gives a mean electronic permittivity of 2.69 and no firm static one, with the lowest vibration at 16 cm⁻¹. That relaxation, and any run in PBEsol with phonons or Berry phases, count in this record's times, but not in its values.", "The remaining notes are on the crystal's structure and ground state.", "The magnetic order is undecided, since the lowest states are too close to rank with confidence."]}, "run_times": {"this_property": ["r²SCAN+U finite-difference Γ-point phonons with their ground state (48 atoms, 30 k-points, spin-polarised): 2.5 h on 16 vCPUs (AMD EPYC).", "r²SCAN+U single point with Berry-phase polarisation, 79 runs (48 atoms, 36 k-points, spin-polarised): 5.5 to 15 min each on 16 vCPUs (AMD EPYC), summing to 14 h.", "HSE06 single point (48 atoms, 9 k-points, spin-polarised): 97 s on 16 vCPUs (AMD EPYC).", "HSE06 DFPT permittivity and Born charges with their ground state (48 atoms, 9 k-points, spin-polarised): 83 min on 32 vCPUs (AMD EPYC).", "PBEsol+U single point, 2 runs (48 atoms, spin-polarised): 17 s (12 k-points) and 44 s (60 k-points) on 16 vCPUs (AMD EPYC).", "PBEsol+U relaxation (48 atoms, 12 k-points, spin-polarised, 5 steps): 36 s on 16 vCPUs (AMD EPYC).", "PBEsol+U single point with band energies, 2 runs (48 atoms, 60 k-points, spin-polarised): 86 s (bands at 47 k-points) and 99 s (bands at 45 k-points) on 16 vCPUs (AMD EPYC).", "PBEsol+U DFPT Γ-point phonons, permittivity and Born charges with their ground state (48 atoms, 30 k-points, further k-points of its own for the field's response, spin-polarised): 28 min on 16 vCPUs (AMD EPYC).", "Together these used 316 vCPU-hours."]}}